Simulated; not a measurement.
{"formula": "PbTiO3", "space_group": "P2_1/m", "property": "refractive index and optical absorption", "method": {"name": "r²SCAN by independent particles, moved to HSE06's gap, without excitons, local fields, phonons or spin–orbit coupling", "program": "dft", "known_error": "In our tests on 54 crystals with direct gaps over 1.2 eV, it missed the refractive index measured below the gap by 3% on average, while Abbe numbers were about a quarter too high, and absorption near the edge was often only half the measured."}, "notes": ["If p, d or f levels of Pb form a band edge, spin–orbit coupling mixes them, which can brighten a weak or forbidden transition, though not one that parity forbids, and can shrink the spread between polarisations.", "The onsets share the error of HSE06's gap. In our tests on 35 oxides of early transition metals to which it gave over 4 eV, HSE06's gap was always wider than the measured one, mostly an edge of absorption, by 1.0 eV on average.", "Coordinates of k are in the reciprocal axes of the conventional cell.", "The remaining notes are on the crystal's structure and ground state.", "In a wide-gap oxide of Ti, V, Nb, Ta, Mo or W, the gap in r²SCAN is typically 0 to 15% below the measured edge of absorption, by our tests.", "With spin–orbit coupling a gap in r²SCAN is usually too narrow, so it needn't be nearer the real one than the gap without."], "caution": "Some of these results are doubtful; see the notes after them.", "values": {"refractive_index_at_long_wavelengths": 2.21, "electronic_permittivity": 4.89, "refractive_index_at_589_nm": 2.29, "refractive_index_at_589_nm_by_polarisation": {"nearly perpendicular to the ab plane": 2.24, "along b": 2.26, "at 7° from a": 2.37}, "birefringence_at_long_wavelengths": 0.112, "birefringence_at_589_nm": 0.126, "abbe_number": 21, "onset_of_direct_absorption_at_1_per_μm_eV": 4.15, "onset_above_band_gap_eV": 0.08, "onset_of_direct_absorption_at_10_per_μm_eV": 4.51, "direct_absorption_at_589_nm_per_μm": 0, "efficiency_of_an_ideal_solar_cell_0.5_μm_thick_by_direct_absorption_percent": 0.0}, "measured": ["Measured on PbTiO3 (P4mm): electronic permittivity 7 (300 K).", "Measured on PbTiO3 (P4mm): electronic permittivity 6.25.", "Measured on PbTiO3 (P4mm): refractive index 2.668 (ceramic, at 633 nm, 300 K, ellipsometry).", "Measured on PbTiO3 (P4mm): refractive index 2.5637 (at 1152 nm, in the basal plane, 298 K).", "Measured on PbTiO3 (P4mm): refractive index 2.668 (ceramic, at 633 nm).", "Measured on PbTiO3 (P4mm): refractive index 2.793 (at 488 nm, in the basal plane, 298 K).", "Measured on PbTiO3 (tetragonal, P4mm): refractive index 2.75 (at 589 nm).", "Measured on PbTiO3 (P4mm): refractive index 2.6676 (at 632.8 nm, in the basal plane, 298 K)."], "structure": {"cell": {"a": 6.2, "b": 3.839, "c": 6.677, "beta": 106.03}, "sites": [["Pb", "2e", 0.0757, 0.25, 0.2832], ["Ti", "2e", 0.4552, 0.25, 0.8094], ["O", "2e", 0.1678, 0.25, 0.6315], ["O", "2e", 0.5461, 0.25, 0.1196], ["O", "2e", 0.6721, 0.25, 0.687]], "relaxed_in": "r²SCAN", "starting_structure": "a calculated one from the Alexandria database"}, "ground_state": {"method": "r²SCAN", "program": "dft", "energy_above_hull_meV_per_atom": 19, "magnetic_order": "none"}, "notes_on_the_results": {"notes": ["Every transition is moved up by 0.68 eV, which makes the least direct gap 4.07 eV, as in HSE06. That is also its band gap.", "The transition across r²SCAN's least direct gap, at the zone-boundary point k = (0.5, 0, 0), is weak: its Kane energy 2|p|²/m is 0.35 eV, as a mean over polarisations. The first transition at that point whose mean Kane energy is 1 eV or more lies 1.27 eV higher.", "Some polarisation reaches 1 per μm at 4.08 eV, and at 4.35 eV all of them do, a spread of 0.27 eV. The first polarisation lies along b and the last nearly perpendicular to the bc plane, 90° apart.", "Up to 11 eV, the mean ε₂, smoothed, has a peak of 7.9 at 7.5 eV.", "Spin–orbit coupling, which is left out, narrows the least direct gap by 0.21 eV, and may move the onsets by as much.", "The remaining notes are on the crystal's structure and ground state.", "The crystal lies 19 meV per atom above another structure of this formula, a measured one (COD 2107521) in space group P4mm."]}, "run_times": {"this_property": ["HSE06 single point with band energies (10 atoms, 45 k-points, bands at 11 k-points): 19 s on 16 vCPUs (AMD EPYC).", "r²SCAN single point with independent-particle optics, 2 runs (10 atoms, 120 k-points): 14 s (1 k-point for the optics, 27 empty bands) and 5.2 min (43 empty bands) on 4 vCPUs (AMD EPYC).", "Together these used 27 vCPU-minutes."]}}